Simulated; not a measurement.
{"material": "amorphous Al₁O₁.₂₉N₀.₁₄ on 4H-SiC", "family": "amorphous insulators on GaN and silicon carbide", "design": {"channel": "4H-SiC", "host": "Al", "guest": "Al", "share": 0.2, "nitrogen": 0.1}, "what": "band alignment of amorphous Al₁O₁.₂₉N₀.₁₄ on 4H-SiC(0001)", "method": "The line-up is the mean of 10 stacks in r²SCAN, and the insulator's edges are the median of 6 vibrating cells in dielectric-dependent PBE0. All were quenched with the learned potential PET-MAD. The channel's edges are HSE06's, with spin–orbit coupling. The code is our DFT code, but for the channel's lattice and spin–orbit shift and the permittivity, which are VASP's. The interfaces are abrupt, with no interlayer. A stack has a gap if r²SCAN gives it over 0.3 eV at its one k-point. The others are averaged in, and the barriers are unsound if they are the majority. VASP is version 6.6.1, in our patched build r9 for the channel, and our patched build r10 for the permittivity. Stacks and cells of the glass are tested by their structures, with limits of our own, and those that fail are left out of the means. A stack fails if no chain of bonds leads through its insulator, if it holds a molecule of N₂, or if it partly crystallised. A cell of the glass fails for either of the last two reasons, and also counts as partly crystallised if neighbouring cations' bond-order vectors q₆ overlap by over 0.5 on average. One with a bond between two anions is also run in r²SCAN on 2×2×2 k-points, and fails unless it has a gap of at least 0.5 eV there. Any that fail several tests are counted under only one. The method's own check against measurements was made without these tests. PET-MAD gives forces in two ways, as the gradient of its energy and by a quicker direct prediction, which needn't agree with it. The glass alone was quenched with the gradient. The stacks, and the glasses in the method's own check against measurements, were quenched with the direct forces. On average, the middles of the stacks' films are 86% as dense as the glass. The optical permittivity is from r²SCAN in VASP.", "check_against_measurements": {"summary": "Barriers for holes were compared with 18 photoemission values from three groups, mostly of simple oxides on GaN. A change of insulator within one group's values was 0.63 eV off, against 1.03 eV for predicting no change, but among the metal oxides alone it was hardly better than predicting no change. Barriers for electrons failed the same check (1.6 eV off, no better than no change), and oxynitrides, the interface's own dipole and the other properties are unchecked.", "properties": {"barrier for holes": {"bar": "missed, with an error in a change of 0.63 eV, where 0.5 was allowed and predicting no change gives 1.03", "least_change_taken_as_resolved": "0.65 eV"}}, "failed": {"barrier for electrons": "an error in a change of 1.63 eV, against a bar of 0.50 and 1.60 for predicting no change"}}, "known_limit": "Against 12 measured cases on GaN and SiC, ten of this method's conduction edges were within about 0.8 eV, as often high as low. MgO's was about 3 eV too low, and that of an oxide of Al and Ti 1.5 eV too high. So a change in the barrier for electrons between insulators was no better than predicting none.", "caveats": ["By our own rule, a cell is partly crystallised if its cations' strongest Bragg peak is over half a perfect crystal's. Glassy ones have 0.15 to 0.4 of it, and some lie between.", "The hybrid's gaps of these glasses can miss those of real films by about 2 eV either way. Silica's is 9.9 eV against a measured 8.9 (Afanas'ev and Stesmans, 2000), and MgO's barriers on GaN are 2.3 eV for holes and 0.1 for electrons, against a measured 1.2 and 2.8 (Supardan and colleagues, 2019)."], "against_photoemission": "This very pair wasn't compared. In the check's Al₂O₃ on 4H-SiC, the insulator's conduction edge over the channel's valence edge is 0.82 eV below one group's measured value, and the barrier for holes is 0.71 eV above one group's measured value. Nitrogen moves the valence edge, and this design may miss by another amount.", "percent_of_stacks_with_a_gap": 100.0, "channel_gap_ev": 3.137, "values": {"electron_barrier_ev": 1.053, "hole_barrier_ev": 2.406, "insulator_gap_ev": 6.596, "density_g_cm3": 3.122, "optical_permittivity": 2.936}, "standard_errors_of_sampling": {"electron_barrier_ev": 0.143, "hole_barrier_ev": 0.156, "insulator_gap_ev": 0.047, "density_g_cm3": 0.044, "optical_permittivity": 0.029}, "tests_of_the_structures": {"stacks": {"calculated": 10, "passed": 10}, "cells_of_the_glass": {"calculated": 6, "passed": 6}}, "definitions": "The barrier for holes is the channel's valence edge less the insulator's, and that for electrons is the insulator's conduction edge less the channel's. By our own rule, the glass's valence edge passes over one filled level for every 20 anions, which in oxides usually puts it 0.2 to 0.7 eV under the highest, and with nitrogen can put it further. Its conduction edge passes over up to as many empty levels that are spread over fewer than ten atoms.", "run_times": ["r²SCAN and HSE06 on the channel's crystal in our DFT code (8 atoms): 8 s on 16 vCPUs (Intel Xeon).", "melt and quench of the insulator on the channel with PET-MAD, 10 runs (296 atoms): 964 to 4,364 s each on 16 vCPUs (AMD EPYC, Intel Xeon).", "r²SCAN relaxation of the stack in our DFT code, 10 runs (392 atoms): 112 to 339 s each on 16 vCPUs (AMD EPYC, Intel Xeon).", "melt, quench and vibrations of the glass with PET-MAD, on its energy's gradient, 6 runs (124 atoms): 2,167 to 2,810 s each on 4 vCPUs (Intel Xeon).", "r²SCAN relaxation of the glass in our DFT code, 6 runs (124 atoms): 77 to 310 s each on 16 vCPUs (AMD EPYC).", "levels of the glass in our DFT code, once with HSE06 and twice with dielectric-dependent PBE0, 6 runs (124 atoms): 127 to 286 s each on 16 vCPUs (AMD EPYC, Intel Xeon)."]}